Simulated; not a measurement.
{"formula": "RuZn7", "space_group": "Fm-3m", "property": "magnetic moments under pressure", "method": {"name": "r²SCAN, from cells of slightly less and more volume with the shape and atoms relaxed, at 0 K", "program": "dft", "known_error": "In our tests of r²SCAN on three strongly magnetic metals, the net moment's fall with pressure was within 12% of the measured one in two of them, but three times too small in YFe₂, and in 29 crystals whose d ln m/d ln V was 1 or more, another meta-GGA found no magnetic order in half, and typically differed by a factor of two in the rest."}, "caution": "The crystal's structure or ground state is in some doubt; see the notes after the results.", "values": {"log_moment_slope_with_log_volume": 10.9, "hydrostatic_bulk_modulus_GPa": 125}, "structure": {"cell": {"a": 7.603}, "sites": [["Ru", "4a", 0, 0, 0], ["Zn", "4b", 0.5, 0.5, 0.5], ["Zn", "24d", 0, 0.25, 0.25]], "relaxed_in": "r²SCAN", "starting_structure": "a calculated one from the Alexandria database"}, "ground_state": {"method": "r²SCAN", "program": "dft", "energy_above_hull_meV_per_atom": 57, "magnetic_order": "ferromagnetic", "kind_of_order_is_decided_in_this_method": false}, "notes_on_the_results": {"notes": ["With 2% less and more volume (steps of 0.02 in ln V), and the shape and atoms relaxed, in the same magnetic order, the pressure changes by +2.62 and −2.37 GPa, which is a bulk modulus of 125 GPa.", "The integral of the spin density's size, which is 0.06 μB per atom, changes by −21.58% when squeezed and by +21.89% when stretched, so d ln m/d ln V is 10.87. The net moment changes by −0.076 and +0.075 μB per formula unit.", "The remaining notes are on the crystal's structure and ground state.", "The magnetic order is undecided, since the lowest states are too close to rank with confidence. DFT often gives a metal weak moments that the real one lacks, so this one's may not be real."]}, "run_times": {"this_property": ["r²SCAN relaxation in a fixed cell, 3 runs (8 atoms, 9×9×9 k-mesh, spin-polarised, 1 step): 7 s each on 16 vCPUs (AMD EPYC), summing to 21 s."]}}